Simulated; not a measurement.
{"formula": "Co2GaAl", "space_group": "Fm-3m", "property": "relaxed structure and formation energy", "method": {"name": "r²SCAN", "program": "dft", "known_error": "On magnetic metals in our tests, it missed measured formation enthalpies by 0.08 eV per atom and volumes by 2% on average. Its competing phases and elements may have used one too. Put on one zero, their energies agreed within 0.13 meV per atom in nine of ten, but about one magnetic run in fifty ended in another state."}, "notes": ["A learned potential took the relaxation's first steps, and DFT finished it. No distortion of lower symmetry was looked for, except any that an order of spins or orbitals brings, so the crystal may be unstable against one.", "The hull is built from a list of measured and predicted phases of these elements, in the same method. Most of those were relaxed by a learned potential and then loosely by DFT, which in a few left the potential's cell as it was.", "In our tests the cohesive energies of 22 transition metals missed by 0.4 eV per atom on average, and a compound carries its elements' errors in proportion.", "The states at the Fermi level are averaged over about 0.1 eV.", "The formation energy is relative to ferromagnetic fcc Co (lower in r²SCAN than its usual form), α-Ga and fcc Al.", "The relaxed crystal is itself among the listed phases, one from the Materials Project.", "r²SCAN puts the magnetic metals Cr, Fe and Co too low in energy beside many of their compounds, so one that has been made can seem unstable, most of all where that element is among its competing phases. In our tests, the formation energies of CoSb, Co₂P, Zr₂Co, HfCo₂, FeGe, FeSi and Cr₃Si lay about 0.1 to 0.2 eV per atom above measured ones, but those of Pt's alloys with Cr or Fe (CrPt₃, FePt, FePt₃ and Fe₃Pt) lay about as far below.", "r²SCAN can give a metal moments that are too large, or that the real one lacks, and can choose the wrong order."], "caution": "Some of these results are doubtful; see the notes after them.", "structure": {"cell": {"a": 5.69}, "sites": [["Co", "8c", 0.25, 0.25, 0.25], ["Ga", "4a", 0, 0, 0], ["Al", "4b", 0.5, 0.5, 0.5]], "relaxed_in": "r²SCAN", "before_relaxation": {"source": "a calculated one from the Alexandria database", "space_group": "Fm-3m", "cell": {"a": 5.729}, "sites": [["Co", "8c", 0.25, 0.25, 0.25], ["Ga", "4a", 0, 0, 0], ["Al", "4b", 0.5, 0.5, 0.5]]}}, "values": {"formation_energy_eV_per_atom": -0.362, "energy_above_hull_meV_per_atom": 2, "cohesive_energy_eV_per_atom": 4.33, "band_gap_eV": 0.0, "states_at_fermi_level_per_eV_per_atom": 0.21, "unenhanced_sommerfeld_coefficient_mJ_per_K2_per_mol_of_atoms": 0.5, "density_g_per_cm3": 7.74, "volume_Å3_per_atom": 11.52, "magnetic_order": "antiferromagnetic", "kind_of_order_is_decided_in_this_method": true, "net_moment_μB_per_formula_unit": 0.0, "dimensions_of_bonding": 3, "is_polar": false, "nearest_neighbours_Å": {"Co–Al": 2.46, "Co–Ga": 2.46}, "neighbours": {"Co": "4 Al at 2.46 Å, 4 Ga at 2.46 Å and 6 Co at 2.85 Å", "Ga": "8 Co at 2.46 Å and 6 Al at 2.85 Å", "Al": "8 Co at 2.46 Å and 6 Ga at 2.85 Å"}, "lowest_mixture_of_other_formulas": [{"formula": "Co3Ga2Al", "space_group": "P4/mmm", "share_of_atoms": 0.6, "formation_energy_eV_per_atom": -0.307, "structure_is_from": "OQMD"}, {"formula": "Co4GaAl3", "space_group": "Pmmm", "share_of_atoms": 0.4, "formation_energy_eV_per_atom": -0.451, "structure_is_from": "Alexandria"}], "energy_above_that_mixture_meV_per_atom": 2}, "notes_on_the_results": {"notes": ["Another structure of this formula, one from the Materials Project in space group P4/mmm, lies 3 meV per atom below the crystal, which counts as a tie, and has nearly the same volume.", "In its magnetic order, a distortion strains the crystal by up to 2.2%, which is averaged out in the structure that is given.", "Its electrons could fill whole bands, but these overlap the next by at least 1.14 eV."]}, "run_times": {"relaxation_and_ground_state": ["The learned potential PET-OMat, first guess at the structure, which DFT may not use (4 atoms): 8 s on 4 vCPUs (AMD EPYC).", "r²SCAN single point, 11 runs: from 4 s (4 atoms, 1,024 k-points, light settings) to 14 s (8 atoms, 972 k-points, spin-polarised) on 4 vCPUs (AMD EPYC), summing to 1.7 min.", "r²SCAN relaxation (4 atoms, 9×9×9 k-mesh, spin-polarised, 5 steps): 9 s on 4 vCPUs (AMD EPYC).", "r²SCAN relaxation, 2 runs (spin-polarised): 8 s (4 atoms, 17×17×17 k-mesh, 4 steps) and 9 s (8 atoms, 392 k-points, 5 steps) on 16 vCPUs (AMD EPYC).", "r²SCAN single point with band energies (8 atoms, 972 k-points, bands at 233 k-points, spin-polarised): 7 s on 16 vCPUs (AMD EPYC).", "Together these used 14 vCPU-minutes."]}}